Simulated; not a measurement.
{"formula": "CuNbS2", "space_group": "P6_3/mmc", "property": "spin–orbit splittings at the band edges", "method": {"name": "r²SCAN with spin–orbit coupling", "program": "dft", "known_error": "In our tests on 11 semiconductors with no atom heavier than tellurium, r²SCAN's split-off energies were typically 5% under the measured ones (in Carrier and Wei, arXiv:cond-mat/0403409), while its gaps are usually too narrow, and its spin splittings have had only one test against measurement (Sakano et al., arXiv:1205.3005)."}, "notes": ["The bands, and so the gap, were made self-consistent with spin–orbit coupling, with no atom moved.", "The crystal has an inversion, which with time reversal keeps every level twofold, so no band's spins are split.", "Coordinates of k are in the reciprocal axes of the conventional cell.", "The remaining notes are on the crystal's structure and ground state.", "r²SCAN puts Cu's and Ag's filled d levels too high, so such a compound's gap is typically 0.6 to 1.1 eV too narrow, and can close."], "values": {"r²SCAN_gap_without_the_coupling_eV": 0.2, "r²SCAN_gap_with_the_coupling_eV": 0.14, "valence_top_at": "H", "conduction_bottom_at": "near k = (0.17, 0.17, 0)", "valence_spin_splitting_meV": 0, "valence_spin_splitting_coefficient_α_eV_Å": 0, "conduction_spin_splitting_meV": 0, "conduction_spin_splitting_coefficient_α_eV_Å": 0}, "structure": {"cell": {"a": 3.353, "c": 14.755}, "sites": [["Cu", "2a", 0, 0, 0], ["Nb", "2c", "1/3", "2/3", 0.25], ["S", "4e", 0, 0, 0.1451]], "relaxed_in": "r²SCAN", "starting_structure": "a calculated one from the Alexandria database"}, "ground_state": {"method": "r²SCAN", "program": "dft", "energy_above_hull_meV_per_atom": 86, "magnetic_order": "none"}, "notes_on_the_results": {"notes": ["Without the coupling, neither edge is a threefold level that lies clear of the other bands, so no split-off energy is given."]}, "run_times": {"this_property": ["r²SCAN+SOC single point with band energies (8 atoms, 128 k-points, with a search for the band edges over many further k-points): 6 s on 16 vCPUs (AMD EPYC)."]}}